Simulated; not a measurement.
{"formula": "SiSe2", "space_group": "P2_1/c", "property": "point defect", "of": {"defect": "interstitial Si"}, "method": {"name": "r²SCAN+rVV10 supercell at one k-point, searched from several starting structures in PBEsol, corrected for its size, and set against HSE06's band edges", "program": "VASP 6.6.1, with our DFT code for the band edges and the permittivity, and pydefect 0.10.1 for the correction", "known_error": "This sort of defect wasn't checked systematically, but donors' levels deeper than 0.1 eV were 0.4 eV from measured ones on average, and anion vacancies' 0.6 eV; formation energies were 0.5 eV off for Schottky and Frenkel pairs, nearly all in halides, and a like calculation of neutral oxygen vacancies was 0.8 eV off."}, "notes": ["Charges from +4 to −2 were calculated, in a supercell of 72 atoms whose images lie 9.6 Å apart. There, at one mean-value k-point, away from Γ, VASP relaxed 30 defect structures with PBEsol, and then, with r²SCAN+rVV10, the best at each charge that the defect held. A relaxation stops, often at its first step in the second functional, once it is predicted to gain under 4 meV more in the first or 8 meV in the second, and that gain is counted. One that runs out of steps may have up to 50 meV left. The size correction (after Kumagai and Oba) uses a static permittivity of 5.0 to 7.2 by axis.", "The remaining notes are on the crystal's structure and ground state.", "The gap in r²SCAN+rVV10 is typically 20 to 30% too narrow, by our tests."], "caution": "Some of these results are doubtful; see the notes after them.", "values": {"host_band_gap_eV": 3.24, "stable_charges": [2, 1, 0, -1, -2], "transition_levels": [{"charges": "+2/+1", "above_valence_band_eV": 1.04, "below_conduction_band_eV": 2.21}, {"charges": "+1/0", "above_valence_band_eV": 1.08, "below_conduction_band_eV": 2.16}, {"charges": "0/-1", "above_valence_band_eV": 2.51, "below_conduction_band_eV": 0.74}, {"charges": "-1/-2", "above_valence_band_eV": 2.81, "below_conduction_band_eV": 0.44}], "formation_energy_with_fermi_level_at_valence_band_top_eV": {"+3": 0.52, "+2": 0.16, "+1": 1.2, "0": 2.28, "-1": 4.78, "-2": 7.59}, "formation_energy_with_fermi_level_in_mid_gap_eV": 2.28, "growth_for_these_energies": {"favours_the_defect": "most", "chemical_potentials_from_elements_at_0_K_eV": {"Si": 0.0}, "in_equilibrium_with": ["elemental Si"]}, "opposite_growth": {"chemical_potentials_from_elements_at_0_K_eV": {"Si": -1.5}, "in_equilibrium_with": ["elemental Se"], "adds_to_formation_energy_eV": 1.5}, "unpaired_electrons": {"+2": 0, "+1": 1, "0": 0, "-1": 1, "-2": 0}, "capture_of_a_carrier": {"charge_before": 1, "captures": "electron", "zero_phonon_line_eV": 2.16, "relaxation_energy_eV": 0.38, "mean_phonon_energy_meV": 24, "huang_rhys_factor": 15.5, "classical_barrier_to_nonradiative_capture_eV": 2.12, "emission_peak_if_radiative_eV": 1.79, "emission_width_at_300_K_eV": 0.34}}, "structure": {"cell": {"a": 6.302, "b": 16.984, "c": 6.173, "beta": 100.23}, "sites": [["Si", "4e", 0.1231, 0.0644, 0.1221], ["Si", "4e", 0.3649, 0.1951, 0.3578], ["Se", "4e", 0.0084, 0.0488, 0.7524], ["Se", "4e", -0.0024, 0.6809, 0.2584], ["Se", "4e", 0.4929, 0.1918, 0.7288], ["Se", "4e", 0.4856, 0.0778, 0.2434]], "relaxed_in": "r²SCAN+rVV10", "starting_structure": "a calculated one from the Materials Cloud three-dimensional crystals database, as copied in the data set Massive Atomic Diversity"}, "ground_state": {"method": "r²SCAN+rVV10", "program": "our DFT code", "energy_above_hull_meV_per_atom": 0, "magnetic_order": "none"}, "notes_on_the_results": {"notes": ["Aligned by the mean electrostatic potential, HSE06's valence-band top lies 0.34 eV below r²SCAN+rVV10's, and its conduction-band bottom 0.26 eV above r²SCAN+rVV10's, whose gap is 2.64 eV with the supercell's settings. Unless it is said below, a deep level stays put while those edges move, so its depth changes by that edge's shift.", "At a charge of +2, it has 6 Se at 2.60 to 3.08 Å. At a charge of +1, with one unpaired electron and 46% of the atoms' spin on two Si, it has 3 Se at 2.23 to 2.55 Å and 1 Si at 2.34 Å, and one Se atom has moved 1.0 Å away from it. At a charge of 0, it has 2 Se at 2.27 to 2.70 Å and 1 Si at 2.37 Å, and one Se atom has moved 1.1 Å away from it. At a charge of −1, with one unpaired electron and 51% of the atoms' spin on two Si, it has 3 Se at 2.30 to 2.76 Å and 1 Si at 2.32 Å, and one Se atom has moved 1.1 Å away from it. At a charge of −2, it has 3 Se at 2.31 to 2.79 Å and 1 Si at 2.32 Å, and one Se atom has moved 1.2 Å away from it.", "At a charge of +1 the defect can capture an electron from the conduction-band bottom, which frees 2.16 eV. The atoms then move, by 6.6 amu^½ Å in mass-weighted distance, and give 0.38 eV to phonons, so the emission peaks at 1.79 eV. Of that relaxation, 0.03 eV is the correction for the cell's size, mostly for the ions' polarisation beyond it. The motion and its forces are only those within the cell. By the forces that set off that motion, the phonons' mean energy is 24 meV, and so the Huang–Rhys factor is 15. That makes the band 0.23 eV wide at half its height in the cold, and 0.34 eV at 300 K. The two states' parabolas cross 2.1 eV up, which is the classical barrier to capture without light. Any error in HSE06's gap passes into these energies. Stiff modes rule the phonons' mean energy, so the Huang–Rhys factor is a lower bound. In our tests in GaN, this method's emission peaks were 0.15 to 0.9 eV too low.", "With the Fermi level at the valence-band top, the formation energy is 1.19 eV at a charge of +4. By these runs that charge is never stable, and in a larger cell the defect may not keep it.", "The size correction reaches 2.2 eV, so the energy at a charge of +3 is less sure. The charge +1 is stable by only 0.02 eV, which is within this method's error, so it may not be stable at all. Each charge's spin was chosen in PBEsol, at a k-point that splits degenerate levels, so a higher one may be the true one. Only its likeliest places were calculated, so a lower one may have been missed. Only the nearest neighbours are listed, so longer bonds may be left out. HSE06 often makes so wide a gap too narrow, by a few tenths of an eV or, in the widest, by over 2 eV, so levels may lie further from one edge or both than is given, and one just inside the true gap may be missed. The edges' error also passes into the formation energies of charged states, and of those with a shallow or localised carrier."]}, "run_times": {"this_property": ["Our DFT code, r²SCAN single point, 2 runs (24 atoms): 21 s (16 k-points) and 58 s (64 k-points) on 4 vCPUs (Intel Xeon 6975P-C).", "Our DFT code, r²SCAN single point with band energies, 4 runs (24 atoms): from 17 s (30 k-points, bands at 4 k-points) to 80 s (16 k-points, bands at 30 k-points) on 4 vCPUs, summing to 3.1 min.", "Our DFT code, HSE06 single point with band energies (24 atoms, 16 k-points, bands at 2 k-points): 3.0 min on 32 vCPUs (AMD EPYC).", "Our DFT code, r²SCAN DFPT Γ-point phonons, permittivity and Born charges with their ground state (24 atoms, 30 k-points, further k-points of its own for the field's response): 8 s on one H100 GPU.", "pydefect, finite-size charge corrections, 31 runs: 2 to 3 s each on 4 vCPUs (AMD EPYC), summing to 72 s.", "Its runs, timed or not, include those on the perfect crystal, and any on an element, but not those behind its hull of competing phases."]}}